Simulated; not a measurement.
{"formula": "Sr2CaWO6", "space_group": "Fm-3m", "property": "dielectric response", "method": {"name": "r²SCAN perturbation theory, at 0 K", "program": "dft"}, "notes": ["The indices and the reflectance, at normal incidence, hold well below the gap and above the vibrations, and the polarisability is by Clausius and Mossotti's relation.", "Tensors have x along a and y in the plane of a and b, and a Born tensor is that of the atom at its site's listed position, with a row for each direction of the field.", "The listed frequencies are harmonic, at Γ and transverse, with each degenerate set given once, and a negative one is imaginary. Stability away from Γ wasn't calculated.", "The values leave out spin–orbit coupling.", "The remaining notes are on the crystal's structure and ground state.", "In a wide-gap oxide of Ti, V, Nb, Ta, Mo or W, the gap in r²SCAN is typically 0 to 15% below the measured edge of absorption, by our tests."], "structure": {"cell": {"a": 8.262}, "sites": [["Sr", "8c", 0.25, 0.25, 0.25], ["Ca", "4a", 0, 0, 0], ["W", "4b", 0.5, 0.5, 0.5], ["O", "24e", 0.2687, 0, 0]], "relaxed_in": "r²SCAN", "starting_structure": "a calculated one from the Materials Project"}, "values": {"static_permittivity": null, "electronic_permittivity": 4.01, "ionic_permittivity": null, "refractive_index": 2.0, "principal_refractive_indices": [2.002, 2.002, 2.002], "birefringence": 0.0, "reflectance_below_the_gap": 0.111, "electronic_polarisability_Å3_per_formula_unit": 16.9, "static_permittivity_tensor": null, "electronic_permittivity_tensor": [[4.01, 0, 0], [0, 4.01, 0], [0, 0, 4.01]], "born_charges_e": [{"site": "Sr", "mean": 2.56}, {"site": "Ca", "mean": 3.08}, {"site": "W", "mean": 7.14}, {"site": "O", "mean": -2.56, "tensor": [[-4.19, 0, 0], [0, -1.74, 0], [0, 0, -1.74]]}], "infrared_active_frequencies_cm-1": [-41, 237, 327, 644], "permittivity_that_each_adds": null, "other_optical_frequencies_cm-1": [-184, 73, 102, 406, 646, 885], "highest_polar_longitudinal_frequency_cm-1": 792}, "measured": ["Measured on Sr2CaWO6 (P21/c): highest zone-centre phonon 818 cm⁻¹ (powder, Raman)."], "ground_state": {"method": "r²SCAN", "program": "dft", "energy_above_hull_meV_per_atom": 68, "magnetic_order": "none"}, "notes_on_the_results": {"notes": ["The static permittivity is too unsure to count as a result. A vibration at Γ is imaginary, at 184i cm⁻¹, so in r²SCAN the crystal would distort, unless zero-point motion or heat holds it. The ions' response holds only at a minimum. Moving the atoms along the vibration at 184i cm⁻¹ would lower the space group to I4/m, R-3 or C2/m, or further, depending on how its components are combined. From the electrons and the real vibrations alone, the static permittivity would be 12.5. That leaves out a polar vibration that came out imaginary or at zero, so a real crystal's value may be far higher for a field along that vibration's dipole.", "The lowest optical vibration's kinetic energy is 100% O, and the highest one's 100% O.", "The structure's symmetry forbids piezoelectricity.", "The remaining notes are on the crystal's structure and ground state.", "The crystal lies 68 meV per atom above another structure of this formula, a measured one (COD 2104688) in space group P2_1/c."], "on_the_method": {"known_error": "In our tests against measurements, in r²SCAN, electronic permittivities under 5, in transition metals' compounds, were typically 10% off (4 crystals)."}}, "run_times": {"this_property": ["r²SCAN DFPT Γ-point phonons, permittivity and Born charges with their ground state (10 atoms, 4×4×4 k-mesh, further k-points of its own for the field's response): 51 s on 4 vCPUs (Intel Xeon)."]}}